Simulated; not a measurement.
{"formula": "PrN", "space_group": "Fm-3m", "property": "elastic stiffness", "method": {"name": "r²SCAN, from the stresses under strains of about 2% with the atoms relaxed, at 0 K", "program": "our DFT code", "known_error": "In our tests of r²SCAN on semiconductors and insulators without moments, the bulk modulus was typically 6% from the measured one (167 crystals), and the shear modulus 4%, mostly too high (57)."}, "notes": ["The constants are the independent ones, in Voigt's notation.", "The first three moduli are a polycrystal's, as Hill's means of Reuss's and Voigt's bounds, and they give the sound speeds and the Debye temperature. The hydrostatic bulk modulus is a single crystal's, in the limit of zero pressure. The minimum conductivity is Cahill's estimate of what vibrations alone would carry in the same solid fully disordered, at high temperature, and isn't the crystal's.", "An elastically stable crystal can still have unstable vibrations.", "With 4f held in the core, any softening from those electrons' order or their response to a strain is left out. In our tests on 19 such crystals of trivalent lanthanides, eight of them elements, the bulk modulus was typically 4% from the measured one.", "The remaining notes are on the crystal's structure and ground state.", "Pr is calculated as trivalent, with its 4f electrons held in the core, so their moment and levels are left out. Its PAW file is pslibrary's, regenerated with an added f projector that was set by agreement with VASP."], "caution": "The crystal's structure or ground state is in some doubt; see the notes after the results.", "structure": {"cell": {"a": 5.216}, "sites": [["Pr", "4a", 0, 0, 0], ["N", "4b", 0.5, 0.5, 0.5]], "relaxed_in": "r²SCAN", "starting_structure": "a measured one from the Crystallography Open Database"}, "values": {"bulk_modulus_GPa": 142, "shear_modulus_GPa": 97.5, "young_modulus_GPa": 238, "poisson_ratio": 0.22, "elastically_stable": true, "elastic_constants_GPa": {"C11": 283, "C12": 72.1, "C44": 92.5}, "density_g_per_cm3": 7.25, "hydrostatic_bulk_modulus_GPa": 142, "bulk_modulus_bounds_GPa": [142, 142], "shear_modulus_bounds_GPa": [97.3, 97.7], "universal_anisotropy_index": 0.02, "bulk_over_shear_modulus": 1.46, "young_moduli_along_x_y_z_GPa": [254, 254, 254], "linear_compressibilities_along_x_y_z_per_TPa": [2.34, 2.34, 2.34], "longitudinal_sound_speed_km_per_s": 6.13, "transverse_sound_speed_km_per_s": 3.67, "mean_sound_speed_km_per_s": 4.06, "debye_temperature_K": 463, "minimum_lattice_thermal_conductivity_W_per_m_K": 1.1}, "measured": ["Measured: density 7.46 g/cm³ (cubic, 298 K).", "Measured: density 7.49 g/cm³ (X-ray density).", "Measured: density 7.49 g/cm³ (cubic, theoretical density)."], "ground_state": {"method": "r²SCAN", "program": "our DFT code", "energy_above_hull_meV_per_atom": 0, "magnetic_order_without_4f_moments": "none"}, "notes_on_the_results": {"notes": ["The remaining notes are on the crystal's structure and ground state.", "In r²SCAN, a gap as narrow as this crystal's is often half the real one, or less."]}, "run_times": {"this_property": ["Our DFT code, r²SCAN relaxation in a fixed cell for the elastic constants, 2 runs (2 atoms, 22×22×22 k-mesh, 1 step): 8 to 10 s each on 16 vCPUs (AMD EPYC)."]}}